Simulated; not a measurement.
{"subject": "A step of wet etching: the Si–C bond of SiF₃–CH₃, attacked in water by HF₂⁻, with no further water molecules", "context": "The cluster is a free molecule that stands for one site of a low-k organosilicate, with no lattice to hold it. The etchant is met in buffered and dilute HF. Clusters and etchants are crossed systematically, so this needn't be a workable etch, and one step's rate isn't a film's etch rate.", "cluster_smiles": "F[Si:1](F)(F)[CH3:2]", "etchant_smiles": "[F-:3].F", "numbered_atoms": "1 is the centre, 2 leaves it, and 3 or an atom like it attacks. Protons on N, O, S and halogens are free to move, so the names are of the starting forms.", "total_charge": -1, "method": {"search": "A learned potential (OrbMol-v2), with a correction for the solvent that we fitted to DFT, searched at random for the complexes, intermediates and saddles, with protons passing directly or by way of the other molecules. It kept only paths on which the named etchant breaks the named bond, though a water may bind the centre too, and which leave the cluster's other bonds whole. So an attack by another of the molecules, on another bond or on a capping group may be faster. Most of that search ran on a quicker network that we taught to copy the potential, which then refined the lowest. All structures are closed shells, so no path by way of radicals, or of the solid's own electrons and holes, was searched.", "structures_and_vibrations": "B3LYP-D4 in PySCF, in a C-PCM continuum of water with SMD's radii (but at least 2 Å for metals), then converged the lowest candidates, followed each saddle downhill to both its ends by relaxations in short steps, and gave the vibrations, by differences of its forces. Its basis is def2-SVP on H to F, and def2-TZVP on heavier atoms without the main groups' f functions, with diffuse functions on N, chalcogens and halogens. Every structure, vibration and energy here is from DFT or beyond. ", "energies": "Final energies are single points by PySCF, in the def2-TZVPD basis with density fitting, in SMD's continuum of water at 25 °C, with SMD18's radii for Br and I and at least 2 Å for each metal. Elements past Kr have def2's scalar-relativistic core potentials, and there is no other relativity, no spin–orbit coupling and no counterpoise correction. The second continuum is C-PCM, with 1.2 times the van der Waals radii (1.32 Å for H, and at least 2.4 Å for metals) and no surface tensions. The values in a vacuum are on the same structures. There most ions with two or more negative charges don't bind their last electrons, which only the basis holds in. CCSD(T) is a composite estimate of its basis limit in a vacuum, with ωB97M-V's solvation energy added: Hartree–Fock in quadruple zeta, MP2's correlation extrapolated from triple and quadruple zeta (both by PySCF), and Psi4's DLPNO-CCSD(T) less its local MP2 in triple zeta, with its normal cut-offs, but for a tight one on pairs and looser ones on triples. The bases are jun-cc-pV(n+d)Z for H, B to F and Al to Cl, cc-pwCVnZ for the d block, and aug-cc-pwCVnZ less its highest diffuse shell for the heavier p block, with core potentials from Cu on. The d block's outer cores and the heavier p block's d shells are correlated, and other cores are frozen. On 14 small reactions of ours, the local approximation was 0.014 eV (0.6% of their mean size) from canonical CCSD(T) on average, and at most 0.04 eV (3%), and bound every complex a little too weakly.", "charges_and_bond_orders": "Charges, Wiberg's bond orders (both in intrinsic atomic orbitals) and frontier levels are ωB97M-V's in SMD. Atoms are numbered by their lines in that point's own structure, and angles are in degrees.", "free_energies": "A free energy adds to each method's energy the zero-point and thermal terms of a rigid rotor and harmonic oscillator, with Grimme's free-rotor entropy for soft modes, at 1 mol/L. Each state is the lowest arrangement that was found for it, with no symmetry number or entropy of conformers, so values are for one bond. Changes of conformer and of hydrogen bonds, the moves of protons away from an intermediate's centre or within the reactants' and products' complexes, and a metal's uptake of water are all taken to be fast.", "barriers_and_rates": "The barrier is the largest rise in free energy along the path, from the separate reactants, their complex, or any intermediate that is reached before that rise's top. B3LYP-D4, with estimated thermal terms, judges which minima off the path are so reached. But where such a minimum seemed deep enough to raise the barrier, and its way in lay within about 30 kJ/mol of that top, ωB97M-V at 25 °C settles it for all methods. Every method's barrier is along the path that is lowest by ωB97M-V, which needn't be its own lowest. Rates are Eyring's, with no tunnelling or recrossing. The continuum is that of pure water at 25 °C at every temperature, which is a rough stand-in for a hot or concentrated bath, and its own entropy is counted in the energy. Bringing molecules together costs a gas's entropy here, so a barrier from the separate reactants probably grows too fast with temperature, by roughly 15 kJ/mol in 100 K, and these rates give no reliable activation energy."}, "known_errors": "These calculations missed their check against measurements, in every method. On 31 measured rates of molecules in water, ωB97M-V's barriers are 13 kJ/mol (17%) off on average, which is over a hundredfold in rate. It orders 49 of 53 clearly different pairs of molecules' rates rightly, but its differences are about as far off as the measured ones are large. Against 19 etch rates of Si, Ge and their compounds, each taken as one site's barrier, it's 27 kJ/mol (30%) off, and orders only 16 of 21 clear pairs rightly, so it doesn't predict selectivities. Its 22 activation energies are 30 kJ/mol (51%) too low on average. No molecule tested an oxidation, fluoride's attack on Si, or any bond of Si or Ge but Si–O, and nothing tested HfO₂, ZrO₂, a low-k film or any III–V compound but AlN. The continuum alone hydrates a small ion too weakly, so with few waters the separate reactants lie too high, by tens of kJ/mol where there are none, and the levels above them are too low. The barrier can still be much higher, with so little water to carry a proton or hydrate the group that leaves. In our own tests, three new searches in place of the one, with an earlier and less thorough way of following them up, moved 102 barriers by 4 kJ/mol (6%) on average, 13 of them by over 10, and by at most 26. Converging and vibrating the structures again in a triple-zeta basis on every atom moved 21 smaller cases' barriers by 1.2 kJ/mol (1.4%) on average, and by at most 4. The forces leave out the grid's response. Adding it, on a finer grid, moved 34 structures' free energies by 0.3 kJ/mol on average (0.4% of a typical barrier), and by at most 3.", "separate_reactants": {"about": "The zero of every level is the cluster alone at 1 mol/L, and the etchant together with its waters at 1 mol/L, each in the continuum.", "cluster": {"centre": "Si2", "centre's_charge": 2.04, "centre's_neighbours": [{"atoms": "Si2–C1", "group": "CH₃, which leaves", "length_ang": 1.815, "bond_order": 0.85, "charge": -0.97}, {"atoms": "Si2–F3", "group": "F", "length_ang": 1.599, "bond_order": 0.65, "charge": -0.57, "hydrogen_bonds_accepted": 0, "angle_from_the_leaving_atom": 113}, {"atoms": "Si2–F4", "group": "F", "length_ang": 1.599, "bond_order": 0.65, "charge": -0.57, "hydrogen_bonds_accepted": 0, "angle_from_the_leaving_atom": 113}, {"atoms": "Si2–F5", "group": "F", "length_ang": 1.599, "bond_order": 0.65, "charge": -0.57, "hydrogen_bonds_accepted": 0, "angle_from_the_leaving_atom": 113}], "highest_filled_eV": -12.514, "lowest_empty_eV": 0.85}, "etchant_with_its_waters": {"molecules": "HF₂⁻", "highest_filled_eV": -11.583}}, "mechanism": "associative: the centre takes a new group, and the bond breaks afterwards", "lowest_path_found": [{"point": "the reactants' complex", "molecules": "SiCH₃F₃ + HF₂⁻", "free_energy_at_25_C_kJ_per_mol": {"ωB97M-V": 27.2, "PBE0-D3(BJ)": 28.4, "r²SCAN-D4": 25.2, "LC-ωPBE-D3(BJ)": 29.0, "CCSD(T)": 27.9, "ωB97M-V in C-PCM": 29.0}, "energy_without_thermal_terms_by_ωB97M-V_kJ_per_mol": -5.4, "centre": "Si2", "centre's_charge": 2.03, "centre's_neighbours": [{"atoms": "Si2–C5", "group": "CH₃, which leaves", "length_ang": 1.816, "bond_order": 0.84, "charge": -0.97}, {"atoms": "Si2–F1", "group": "F", "length_ang": 1.598, "bond_order": 0.65, "charge": -0.57, "hydrogen_bonds_accepted": 0, "angle_from_the_leaving_atom": 113}, {"atoms": "Si2–F3", "group": "F", "length_ang": 1.598, "bond_order": 0.65, "charge": -0.57, "hydrogen_bonds_accepted": 0, "angle_from_the_leaving_atom": 113}, {"atoms": "Si2–F4", "group": "F", "length_ang": 1.598, "bond_order": 0.65, "charge": -0.57, "hydrogen_bonds_accepted": 0, "angle_from_the_leaving_atom": 113}]}, {"point": "held point 1", "what": "No lower saddle was found for this part, in which Si2–F6 forms. In its place this is the structure relaxed with Si2–F6 held apart, from which DFT falls to the bonded side when it's let go.", "force_left_on_that_bond_eV_per_ang": 0.02, "free_energy_at_25_C_kJ_per_mol": {"ωB97M-V": 23.5, "PBE0-D3(BJ)": 25.9, "r²SCAN-D4": 21.7, "LC-ωPBE-D3(BJ)": 27.0, "CCSD(T)": 24.5, "ωB97M-V in C-PCM": 25.1}, "energy_without_thermal_terms_by_ωB97M-V_kJ_per_mol": -10.0, "note": "By ωB97M-V, with the thermal terms, it lies under a neighbouring minimum, and so is no barrier from that side.", "centre": "Si2", "centre's_charge": 2.03, "centre's_neighbours": [{"atoms": "Si2–C5", "group": "CH₃, which leaves", "length_ang": 1.815, "bond_order": 0.85, "charge": -0.97}, {"atoms": "Si2–F1", "group": "F", "length_ang": 1.598, "bond_order": 0.65, "charge": -0.57, "hydrogen_bonds_accepted": 0, "angle_from_the_leaving_atom": 115}, {"atoms": "Si2–F3", "group": "F", "length_ang": 1.599, "bond_order": 0.65, "charge": -0.57, "hydrogen_bonds_accepted": 0, "angle_from_the_leaving_atom": 115}, {"atoms": "Si2–F4", "group": "F", "length_ang": 1.605, "bond_order": 0.64, "charge": -0.58, "hydrogen_bonds_accepted": 0, "angle_from_the_leaving_atom": 112}, {"atoms": "Si2–F6", "group": "F", "length_ang": 3.279, "bond_order": 0, "charge": -0.69, "hydrogen_bonds_accepted": 1, "angle_from_the_leaving_atom": 76}]}, {"point": "intermediate 1", "what": "an adduct", "molecules": "SiCH₃F₄⁻ + HF", "free_energy_at_25_C_kJ_per_mol": {"ωB97M-V": -10.0, "PBE0-D3(BJ)": -1.7, "r²SCAN-D4": -8.0, "LC-ωPBE-D3(BJ)": -0.9, "CCSD(T)": -12.0, "ωB97M-V in C-PCM": -9.6}, "energy_without_thermal_terms_by_ωB97M-V_kJ_per_mol": -53.0, "centre": "Si2", "centre's_charge": 1.96, "centre's_neighbours": [{"atoms": "Si2–C5", "group": "CH₃, which leaves", "length_ang": 1.857, "bond_order": 0.78, "charge": -0.95}, {"atoms": "Si2–F1", "group": "F", "length_ang": 1.641, "bond_order": 0.6, "charge": -0.6, "hydrogen_bonds_accepted": 0, "angle_from_the_leaving_atom": 122}, {"atoms": "Si2–F3", "group": "F", "length_ang": 1.697, "bond_order": 0.52, "charge": -0.65, "hydrogen_bonds_accepted": 0, "angle_from_the_leaving_atom": 97}, {"atoms": "Si2–F4", "group": "F", "length_ang": 1.643, "bond_order": 0.6, "charge": -0.6, "hydrogen_bonds_accepted": 0, "angle_from_the_leaving_atom": 121}, {"atoms": "Si2–F7", "group": "F", "length_ang": 1.796, "bond_order": 0.41, "charge": -0.6, "hydrogen_bonds_accepted": 1, "angle_from_the_leaving_atom": 91}], "imaginary_modes_counted_as_real_per_cm": ["12i"]}, {"point": "saddle 1", "what": "Between the two ends of its descents, Si2–F6 forms, Si2–C5 breaks and H11 moves from F6 to C5.", "unstable_mode_per_cm": "1088i", "that_mode_mostly_changes": ["C5–H11", "F6–H11"], "free_energy_at_25_C_kJ_per_mol": {"ωB97M-V": 104.1, "PBE0-D3(BJ)": 109.9, "r²SCAN-D4": 90.2, "LC-ωPBE-D3(BJ)": 112.5, "CCSD(T)": 112.1, "ωB97M-V in C-PCM": 107.8}, "energy_without_thermal_terms_by_ωB97M-V_kJ_per_mol": 63.0, "centre": "Si2", "centre's_charge": 2.01, "centre's_neighbours": [{"atoms": "Si2–C5", "group": "CH₄, which leaves", "length_ang": 2.085, "bond_order": 0.42, "charge": -0.91}, {"atoms": "Si2–F1", "group": "F", "length_ang": 1.65, "bond_order": 0.58, "charge": -0.61, "hydrogen_bonds_accepted": 0, "angle_from_the_leaving_atom": 158}, {"atoms": "Si2–F3", "group": "F", "length_ang": 1.642, "bond_order": 0.57, "charge": -0.62, "hydrogen_bonds_accepted": 0, "angle_from_the_leaving_atom": 101}, {"atoms": "Si2–F4", "group": "F", "length_ang": 1.666, "bond_order": 0.54, "charge": -0.63, "hydrogen_bonds_accepted": 0, "angle_from_the_leaving_atom": 87}, {"atoms": "Si2–F6", "group": "F", "length_ang": 2.24, "bond_order": 0.17, "charge": -0.61, "hydrogen_bonds_accepted": 1, "angle_from_the_leaving_atom": 72}, {"atoms": "Si2–F7", "group": "F", "length_ang": 1.665, "bond_order": 0.54, "charge": -0.63, "hydrogen_bonds_accepted": 0, "angle_from_the_leaving_atom": 87}], "other_changing_bonds": [{"atoms": "C5–H11", "length_ang": 1.363, "bond_order": 0.39}, {"atoms": "F6–H11", "length_ang": 1.181, "bond_order": 0.35}]}, {"point": "the products' complex", "molecules": "SiF₅⁻ + CH₄", "free_energy_at_25_C_kJ_per_mol": {"ωB97M-V": -132.6, "PBE0-D3(BJ)": -117.0, "r²SCAN-D4": -135.2, "LC-ωPBE-D3(BJ)": -118.8, "CCSD(T)": -140.4, "ωB97M-V in C-PCM": -133.9}, "energy_without_thermal_terms_by_ωB97M-V_kJ_per_mol": -174.2, "centre": "Si2", "centre's_charge": 2.1, "centre's_neighbours": [{"atoms": "Si2–C5", "group": "CH₄, which leaves", "length_ang": 3.922, "bond_order": 0, "charge": -0.67}, {"atoms": "Si2–F1", "group": "F", "length_ang": 1.633, "bond_order": 0.6, "charge": -0.6, "hydrogen_bonds_accepted": 0}, {"atoms": "Si2–F3", "group": "F", "length_ang": 1.679, "bond_order": 0.54, "charge": -0.64, "hydrogen_bonds_accepted": 0}, {"atoms": "Si2–F4", "group": "F", "length_ang": 1.679, "bond_order": 0.54, "charge": -0.64, "hydrogen_bonds_accepted": 0}, {"atoms": "Si2–F6", "group": "F", "length_ang": 1.632, "bond_order": 0.6, "charge": -0.6, "hydrogen_bonds_accepted": 0}, {"atoms": "Si2–F7", "group": "F", "length_ang": 1.633, "bond_order": 0.6, "charge": -0.6, "hydrogen_bonds_accepted": 0}]}], "barrier": {"at_25_C_kJ_per_mol": {"ωB97M-V": 114.1, "PBE0-D3(BJ)": 111.6, "r²SCAN-D4": 98.2, "LC-ωPBE-D3(BJ)": 113.4, "CCSD(T)": 124.2, "ωB97M-V in C-PCM": 117.3}, "range_over_the_methods_kJ_per_mol": 26.0, "that_range_as_percent_of_ωB97M-V's_barrier": 23, "by_ωB97M-V_it_runs": "from intermediate 1 to saddle 1", "its_parts_by_ωB97M-V_kJ_per_mol": {"energy_in_a_vacuum": 140.8, "the_continuum": -24.8, "zero_point_energy": -8.1, "thermal_enthalpy": -3.3, "minus_T_times_entropy": 9.5}, "the_same_rise_by_the_structures'_B3LYP-D4_kJ_per_mol": 129.2}, "rates": [{"celsius": 25, "barrier_by_ωB97M-V_kJ_per_mol": 114.1, "log10_of_the_rate_per_second_with_1_mol_per_L_of_etchant": {"ωB97M-V": -7.2, "PBE0-D3(BJ)": -6.7, "r²SCAN-D4": -4.4, "LC-ωPBE-D3(BJ)": -7.1, "CCSD(T)": -9.0, "ωB97M-V in C-PCM": -7.8}, "log10_of_the_dilute_rate_constant_from_the_separate_reactants_by_ωB97M-V_L_per_mol_s": -5.4}, {"celsius": 80, "barrier_by_ωB97M-V_kJ_per_mol": 115.3, "log10_of_the_rate_per_second_with_1_mol_per_L_of_etchant": {"ωB97M-V": -4.2, "PBE0-D3(BJ)": -4.5, "r²SCAN-D4": -1.8, "LC-ωPBE-D3(BJ)": -4.9, "CCSD(T)": -5.7, "ωB97M-V in C-PCM": -4.7}}], "net_reaction": {"about": "That bond's reaction with the neutral reagent, between separate molecules in the continuum with no explicit water, each at 1 mol/L but for water, which is pure. Against eight measured equilibria, ωB97M-V's net reactions are 28 kJ/mol (109%) too favourable for the four in which HF replaces a borate's OH, and 6 (47%) off on average for the rest. Against the NBS tables (Wagman et al., J. Phys. Chem. Ref. Data 11, Suppl. 2, 1982), ωB97M-V in SMD hydrates a lone HF 14 kJ/mol (43%) too weakly, and a water 4 kJ/mol (16%) too strongly, which by itself makes the side with HF too high.", "smiles": "C[Si](F)(F)F + F >> C + F[Si](F)(F)F", "free_energy_at_25_C_kJ_per_mol": {"ωB97M-V": -93.1, "PBE0-D3(BJ)": -87.0, "r²SCAN-D4": -101.4, "LC-ωPBE-D3(BJ)": -85.7, "CCSD(T)": -99.3, "ωB97M-V in C-PCM": -100.1}, "energy_without_thermal_terms_by_ωB97M-V_kJ_per_mol": -92.0}, "starts_in_the_search": 16281, "series": ["Si–CH₃, with OH or F on the centre, in which what changes is the number of F groups on the centre", "SiF₃ bound to an organic group, in which what changes is the group that leaves", "SiF₃ bound to a bridging C, in which what changes is the group that leaves", "SiF₃–CH₃ with each etchant"], "structures_ang": {"the separate cluster": ["C -0.373 -0.771 -0.523", "Si 0.302 0.623 0.422", "F 0.434 0.323 1.987", "F 1.766 1.061 -0.048", "F -0.587 1.948 0.321", "H 0.281 -1.651 -0.417", "H -0.444 -0.506 -1.590", "H -1.378 -1.027 -0.152"], "the reactants' complex": ["F -1.028 -0.281 -0.834", "Si 0.196 0.439 -0.101", "F 0.929 -0.699 0.747", "F -0.457 1.432 0.967", "C 1.312 1.288 -1.255", "F -1.648 -3.146 1.060", "F -2.077 -1.244 2.248", "H 1.731 0.569 -1.976", "H 2.139 1.761 -0.702", "H 0.762 2.067 -1.807", "H -1.860 -2.188 1.653"], "held point 1": ["F 0.599 1.768 0.202", "Si 1.128 0.300 0.548", "F 0.806 0.055 2.095", "F 2.726 0.440 0.500", "C 0.534 -1.006 -0.563", "F -2.130 0.360 0.915", "F -2.568 1.152 -1.182", "H 0.998 -1.967 -0.289", "H -0.558 -1.095 -0.489", "H 0.810 -0.765 -1.602", "H -2.345 0.757 -0.136"], "intermediate 1": ["F -0.269 -0.448 2.239", "Si 0.034 0.349 0.837", "F 1.060 1.417 1.665", "F -0.971 1.596 0.469", "C 1.295 -0.262 -0.382", "F -2.553 -0.283 -1.889", "F -1.213 -0.719 0.107", "H 2.286 0.190 -0.234", "H 1.389 -1.358 -0.306", "H 0.956 -0.043 -1.408", "H -2.012 -0.440 -1.098"], "saddle 1": ["F 1.605 0.435 1.822", "Si 0.572 0.468 0.535", "F 0.678 2.045 0.087", "F 1.781 -0.053 -0.486", "C -0.784 -0.243 -0.879", "F 0.235 -1.713 0.918", "F -0.732 0.690 1.546", "H -0.458 -0.864 -1.726", "H -1.831 -0.448 -0.611", "H -0.774 0.793 -1.254", "H -0.290 -1.111 0.048"], "the products' complex": ["F -1.276 0.167 -1.257", "Si -1.268 -1.195 -0.357", "F -0.181 -1.893 -1.429", "F -2.342 -0.483 0.720", "C 1.528 1.440 0.430", "F -2.361 -2.361 -0.691", "F -0.209 -1.430 0.863", "H 2.111 2.361 0.284", "H 1.907 0.899 1.309", "H 0.470 1.694 0.587", "H 1.620 0.800 -0.460"]}, "run_times": ["search by a learned potential (OrbMol-v2) plus a model of solvation (11 atoms): 1,324 s on 16 vCPUs (AMD EPYC).", "convergence of saddles, with the descents to their ends, by B3LYP-D4 in C-PCM water, in PySCF, 2 runs (11 atoms): 220 to 242 s each on 4 vCPUs (AMD EPYC).", "relaxation of the lowest candidates by B3LYP-D4 in C-PCM water, in PySCF, 9 runs (2 to 11 atoms): 12 to 268 s each on 4 vCPUs (AMD EPYC, Intel Xeon).", "vibrations by B3LYP-D4 in C-PCM water, in PySCF, 10 runs (2 to 11 atoms): 6 to 242 s each on 4 vCPUs (AMD EPYC, Intel Xeon).", "search by a learned potential (OrbMol-v2) plus a model of solvation, 5 runs (2 to 8 atoms): 11 to 22 s each on 4 vCPUs (AMD EPYC, Intel Xeon).", "def2-TZVPD single points in PySCF, in four functionals in SMD water, and in ωB97M-V also in C-PCM and a vacuum, 10 runs (2 to 11 atoms): 11 to 143 s each on 4 vCPUs (AMD EPYC, Intel Xeon)."]}